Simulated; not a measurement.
{"formula": "BiAuO3", "space_group": "Pbcm", "property": "spin–orbit splittings at the band edges", "method": {"name": "r²SCAN with spin–orbit coupling", "program": "dft", "known_error": "In our tests on 11 semiconductors with no atom heavier than tellurium, r²SCAN's split-off energies were typically 5% under the measured ones (in Carrier and Wei, arXiv:cond-mat/0403409), while its gaps are usually too narrow, and its spin splittings have had only one test against measurement (Sakano et al., arXiv:1205.3005)."}, "notes": ["The bands, and so the gap, were made self-consistent with spin–orbit coupling, with no atom moved.", "The crystal has an inversion, which with time reversal keeps every level twofold, so no band's spins are split.", "Coordinates of k are in the reciprocal axes of the conventional cell."], "caution": "The crystal's structure or ground state is in some doubt; see the notes after the results.", "values": {"r²SCAN_gap_without_the_coupling_eV": 0.99, "r²SCAN_gap_with_the_coupling_eV": 0.94, "valence_top_at": "Γ", "conduction_bottom_at": "near k = (0.05, 0, 0.5)", "valence_spin_splitting_meV": 0, "valence_spin_splitting_coefficient_α_eV_Å": 0, "conduction_spin_splitting_meV": 0, "conduction_spin_splitting_coefficient_α_eV_Å": 0}, "structure": {"cell": {"a": 4.057, "b": 13.06, "c": 5.599}, "sites": [["Bi", "4d", 0.2044, 0.0765, 0.25], ["Au", "4d", 0.4119, 0.8293, 0.25], ["O", "4c", 0.3461, 0.25, 0], ["O", "8e", 0.2299, 0.5732, 0.5109]], "relaxed_in": "r²SCAN", "starting_structure": "a guess, made by putting other elements into another crystal's structure, and relaxing or resizing it with learned potentials"}, "ground_state": {"method": "r²SCAN", "program": "dft", "energy_above_hull_meV_per_atom": 5, "magnetic_order": "none"}, "notes_on_the_results": {"notes": ["Without the coupling, neither edge is a threefold level that lies clear of the other bands, so no split-off energy is given.", "The remaining notes are on the crystal's structure and ground state.", "In our tests on compounds of Rh, Ir, Pd, Pt or Au with oxygen or a halogen, so narrow a gap in r²SCAN was typically 45 to 65% narrower than HSE06's, which may itself be too wide."]}, "run_times": {"this_property": ["r²SCAN+SOC single point with band energies (20 atoms, 32 k-points, with a search for the band edges over many further k-points): 26 s on 16 vCPUs (AMD EPYC)."]}}